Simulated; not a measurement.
{"formula": "Fe3Ni3Ir2", "space_group": "Immm", "property": "magnetocrystalline anisotropy and orbital moments", "method": {"name": "r²SCAN with spin–orbit coupling, in the projected form, by second variation, summed by tetrahedra", "program": "dft", "known_error": "On 20 ferromagnetic metals in our tests, given their measured structures and orders, it had the measured easy direction for 16 and the anisotropy constant within a factor of two for 10, but another order can reverse its sign. r²SCAN has no unique form for spins that can tilt. On 60 random magnets with small cells, in the DFT code but with smearing, older PAW data and coarser k-meshes, the spin–orbit part in its multicollinear form, which we trust less, differed from the projected form's by a median of 21%, and had the other sign for 6. In the projected form, second variation came within 10% of self-consistent runs for 56 of the 58 of those that had both."}, "notes": ["With so heavy an element, second variation can be a third off a self-consistent result.", "The anisotropy is for 0 K, and includes the dipolar energy. We haven't tested the orbital moments against measurements.", "The remaining notes are on the crystal's structure and ground state.", "r²SCAN puts the magnetic metals Cr, Fe and Co too low in energy beside many of their compounds, so one that has been made can seem unstable, most of all where that element is among its competing phases.", "r²SCAN can give a metal moments that are too large, or that the real one lacks, and can choose the wrong order."], "structure": {"cell": {"a": 3.739, "b": 3.721, "c": 13.944}, "sites": [["Fe", "2a", 0, 0, 0], ["Fe", "4j", 0.5, 0, 0.1215], ["Ni", "2c", 0.5, 0.5, 0], ["Ni", "4j", 0.5, 0, 0.3798], ["Ir", "4i", 0, 0, 0.2501]], "relaxed_in": "r²SCAN", "starting_structure": "a calculated one from the Alexandria database"}, "values": {"anisotropy_constant_MJ_per_m3": 6.0, "anisotropy_energy_meV_per_magnetic_atom": 0.6, "easy_axis": "b", "hard_axis": "c", "direction_is_clear_of_the_k_point_error": true, "orbital_moments_μB": {"spins along b": {"Fe1": 0.062, "Fe2": 0.077, "Ni1": 0.051, "Ni2": 0.015, "Ir": 0.018}, "spins along a": {"Fe1": 0.042, "Fe2": 0.075, "Ni1": 0.038, "Ni2": 0.02, "Ir": 0.023}}}, "ground_state": {"method": "r²SCAN", "program": "dft", "energy_above_hull_meV_per_atom": 106, "magnetic_order": "antiferromagnetic"}, "notes_on_the_results": {"notes": ["In the calculated order, spins are parallel out to 3.39 Å, and opposed in all of the Fe2–Ni2 pairs at 3.60 Å and in none of the Fe1–Fe1 pairs at 3.72 Å. An element's sites are numbered as they come in the structure. The real crystal's pattern can be another.", "Spin–orbit coupling is added to the collinear state by second variation. In r²SCAN the spin moments within atomic spheres are Fe1 ±3.05, Fe2 ±3.02, Ni1 ±0.81, Ni2 ±0.70 μB. The magnetic atoms are taken to be those of Fe1, Fe2, Ni1 and Ni2.", "The easiest direction is b. Spins along a cost 0.60 meV per magnetic atom more, and along c, the hardest, 1.13. The barrier between the first two is K = 6.00 MJ/m³, to within about 0.45 from the k-points and how they are summed.", "In meV per magnetic atom, the energy along a less that along b is made of +0.62 from spin–orbit coupling in second variation with smearing, +0.00 from removing the smearing and −0.01 from the dipolar fields between the atoms (without a sample's shape). Half the change in each element's spin–orbit energy is Fe +0.03, Ni −0.07, Ir +0.54. That splits what two elements cause together equally between them, and would add up to the first part if second order were exact.", "Orbital moments are means over a site's atoms, projected on orthogonalised (Löwdin) atomic orbitals, in second variation, and positive where parallel to the atom's spin.", "The dipolar part is summed over the spin density of the run without spin–orbit coupling. It leaves out each atom's field on itself, taking an atom to be all the points that lie nearest to it.", "In its projected form, r²SCAN sees the spin density only along the direction that is being tested, so a tilt of the spins away from that direction has no exchange field.", "The finest k-mesh has 1,600 points. The directions' energies are summed on it by tetrahedra, which have no smearing but converge more slowly with the k-mesh. The density, the spin and orbital moments and the elements' shares have a Gaussian smearing of 0.1 eV. The PAW data and the cutoff, of 627 eV, are the defaults of the DFT code."]}, "run_times": {"this_property": ["r²SCAN single point (16 atoms, 200 k-points, spin-polarised): 61 s on 8 vCPUs (Intel Xeon).", "NumPy and SciPy, dipolar sum over the spin density: 9 s on 8 vCPUs (Intel Xeon).", "r²SCAN single point with force-theorem magnetic anisotropy, continued from the converged state (16 atoms, 200 k-points, 1,600-point k-mesh for the non-self-consistent bands, spin-polarised): 14 min on 8 vCPUs (Intel Xeon).", "Together these used 2.1 vCPU-hours."]}}